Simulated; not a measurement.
{"formula": "ZnMnF4", "space_group": "P2_1/c", "property": "electric field gradients and quadrupole couplings", "method": {"name": "r²SCAN+U (U = 1.7 eV on Mn)", "program": "dft", "known_error": "In our tests on 74 crystals, none a known magnet or with a U, 83 quadrupole couplings lay typically 10% from the measured ones, but small ones can be far off, and in four salts with nearly degenerate d orbitals Fe's Mössbauer splittings were mostly 1.6 to 3 times too large."}, "notes": ["The gradients are for atoms at rest. Vzz is the tensor's principal value of largest size. A coupling is the size of eQVzz/h, for the isotope's tabulated quadrupole moment Q (Stone, IAEA, INDC(NDS)-0833, 2021). A site's number counts its element's sites in the structure's order.", "The gradients are those of the magnetic state, whose order, uneven filling of the orbitals or slight distortion can give a site a gradient or an asymmetry that the structure's symmetry forbids. Where it makes a site's atoms differ, the largest is given. An NQR line leaves out the hyperfine field of that order, which would split it.", "The remaining notes are on the crystal's structure and ground state.", "In our tests on five chlorides and bromides, the gap in r²SCAN with a U was up to 1.5 eV too narrow. We have tested no fluoride, whose gap may be several eV too narrow.", "r²SCAN+U can choose the wrong magnetic order, or give one to a crystal that really has none."], "values": {"sites": {"Zn": {"Vzz_1e21_V_per_m2": 1.83, "asymmetry": 0.34, "isotope": "67Zn", "quadrupole_coupling_size_MHz": 5.41, "highest_NQR_line_MHz": 1.59}, "Mn": {"Vzz_1e21_V_per_m2": 3.24, "asymmetry": 0.08, "Vzz_axis": "at 87° to its shortest bond (to F)", "isotope": "55Mn", "quadrupole_coupling_size_MHz": 25.8, "highest_NQR_line_MHz": 7.74}, "F1": {"Vzz_1e21_V_per_m2": -7.35, "asymmetry": 0.64}, "F2": {"Vzz_1e21_V_per_m2": -6.62, "asymmetry": 0.46}}}, "structure": {"cell": {"a": 5.746, "b": 4.818, "c": 5.751, "beta": 111.73}, "sites": [["Zn", "2a", 0, 0, 0], ["Mn", "2d", 0.5, 0, 0.5], ["F", "4e", 0.1423, 0.2031, 0.3387], ["F", "4e", 0.3416, 0.6808, 0.6387]], "relaxed_in": "r²SCAN+U (U = 1.7 eV on Mn)", "starting_structure": "a calculated one from the Alexandria database"}, "ground_state": {"method": "r²SCAN+U", "program": "dft", "energy_above_hull_meV_per_atom": 3, "magnetic_order": "antiferromagnetic"}, "notes_on_the_results": {"notes": ["Among the atoms of Mn, Vzz lies along 2 different directions.", "By Löwdin's projections, Mn's d orbitals hold 5.19 electrons, and dxy + dx²−y² − (dxz + dyz)/2 − dz² is +0.02, with z along the axis of Vzz. These counts move charge from anions to cations, so they compare only between sites with like neighbours, and to about 0.03 electron. A positive imbalance makes Vzz more positive, but uneven p orbitals, which aren't counted, often outweigh it."]}, "run_times": {"this_property": ["r²SCAN+U single point with electric field gradients (24 atoms, 128 k-points, spin-polarised): 35 s on 16 vCPUs (AMD EPYC).", "r²SCAN+U single point (24 atoms, 128 k-points, spin-polarised): 48 s on 16 vCPUs (AMD EPYC).", "Together these used 22 vCPU-minutes."]}}